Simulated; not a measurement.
{"title": "A matched pair for the selective deposition of Si: SiH₂Cl₂, with no inhibitor, on bare Ge and on Al₂O₃", "precursor": "SiH₂Cl₂ [dichlorosilane]", "series": ["Selective deposition: SiH₂Cl₂ [dichlorosilane], with no inhibitor, on two surfaces. The first is each member in turn, and the second is amorphous Al₂O₃ with 7.2 OH per nm²"], "method": "Plane-wave PAW DFT, on periodic slabs. Learned potentials quenched any glass and proposed the poses and paths, and r²SCAN+rVV10 refined the lowest, so it gives the structures, bond lengths and charges. The other functionals' energies are single points on those structures, with hybrids only where the slab has a gap. A lower pose or path may exist, and only a few sorts of first reaction were searched.", "known_errors": "Such calculations failed our test of whether they predict a measured selectivity. A kinetic rule, which we fixed beforehand, turned their energies into a call of growth on one surface, on the other, or with no selectivity. It was right for 22 of 50 published cases (44%), where always saying “no selectivity” is right for 25. Of the 25 selective cases it got 6 and had 3 backwards, and it called 9 of the other 25 selective. Where all the functionals agreed it was right for 19 of 38. On 24 further cases it got 11, as does that same guess. This tests the slabs, the energies and that rule together, and says nothing of any one energy's accuracy. The simpler comparisons of rates that are given here weren't tested themselves, and neither they nor the methods' agreement should be read as a forecast of whether or where a film grows. Each surface is one small, ideal patch, which is taken to stay as it is. A rate is that of the most reactive site that was found, however scarce, so a face with few such sites can seem as reactive as one with many. Steps, grain boundaries, dirt, later reactions, the precursor's decomposition in the gas and the growth of nuclei are left out, so a ratio of first steps' rates isn't a film's selectivity. This method's transition states missed our check against measurements: r²SCAN+rVV10 put 18 of 19, mostly of small molecules on silicon and metals, lower against the gas than experiments do, and was off by 0.38 eV on average (76% of their mean size, or 3.7 decades in a rate at 250 °C), and rev-vdW-DF2 by 0.30 eV (59%). A second check judged r²SCAN+rVV10's mean errors by pass marks that we fixed beforehand. Its measurements are mostly of small molecules, and its desorptions mostly of weakly bound ones, near 200 K. The 55 free-energy barriers to desorption from metals were 22% off, mostly too high, which passes, but is no better than guessing one value for all (rev-vdW-DF2 was 30% off, mostly too low, and misses). Without Au and Ag r²SCAN+rVV10's error is 32%, which would miss. The 31 on bare oxides and graphite were 18% off, which passes (rev-vdW-DF2 was 29% off, and misses). The 20 prefactors of desorption were 1.5 decades off, mostly too high, which only just passes, but is no better than guessing one value for all. The 16 free-energy barriers to a first reaction on metals were 26% off, mostly too low, which misses (rev-vdW-DF2 was 26% off, mostly too low, and misses). The 14 free-energy barriers to a layer's decomposition on metals were 51% off, mostly too high, which misses, and is no better than guessing one value for all (rev-vdW-DF2 was 50% off, and misses). The worst was four times too high, in a perfect layer that left its fragments no free site, and 3 more layers gave no value. The 10 chances that a precursor reacts at a collision were 4.2 decades off, too high in 8, which misses, and is no better than guessing one value for all (rev-vdW-DF2 was 4.0 decades off, too high in 8, and misses). About half of those references are our estimates from the dose that saturates a face, whereas the calculation is for its best site. The 12 chances that H₂ or CH₄ reacts at a collision with a metal were 1.6 decades off, too high in 12, which passes (rev-vdW-DF2 was 1.0 decades off, too high in 10, and passes). The 43 full layers' densities were 27% off, which misses. On metals the outcome was right for 42 of 43 molecules that react on heating, and 18 of 27 that leave whole, which misses. Another 5 of its slowest cases hadn't ended. No rate was checked for a precursor of Mo, Ru or Hf, on a native oxide, or for any precursor on a layer. The Al₂O₃ slab isn't in its lowest form. The values here count from the slab as it was prepared, unless they say otherwise.", "definitions": "Energies are electronic ones, in eV, with no zero-point term. A binding energy, a top and a reaction energy count from the surface and the molecule apart, and are negative where they lie lower. A reaction's top is its highest saddle, or what stands in for one, and its products may lie higher still. Its barrier is that top above the whole molecule's bound state, as it's given. No barrier was searched between that state and the gas or a path's start, so the desorption barrier is taken as the binding's size. A reaction's values are those of the site where its path was followed, and its product may lie lower at another. A table of the fastest reaction's rates takes each method's own fastest at each temperature. A star marks what is bound to the surface, and ·H a molecule or ligand that has taken up a hydrogen.", "rates": {"about": "Rates are by transition-state theory, from each named method's energies on r²SCAN+rVV10's structures, with a value for each temperature. The spread is the range of the methods' logarithms. rev-vdW-DF2 and optB88-vdW are close kin, so their agreement shows little. Gases are ideal, with their translation, rigid rotation, symmetry number and spin. Calculated vibrations are r²SCAN+rVV10's harmonic ones, of the whole molecule and of the surface's light atoms that it engages. A small imaginary one counts as real, and any under 50 cm⁻¹ is raised to that. Estimated vibrations come from a rule of ours, which turns a gas's rigid motions into soft vibrations and is fitted to calculated ones, so their prefactors are only typical ones. On 919 calculated states, most of them outside that fit, it misses the free energy's thermal part by 12% on average (about 13-fold in a rate at 280 °C), and by far more with bulky ligands, so it's shifted to match a like calculated state where there is one. Every site is taken to cover 0.2 nm², to match the calculated one, to ignore its neighbours and to trap each molecule that strikes it while it's empty. Desorption follows from that by detailed balance. “At once” marks a constant over kT/h, about 10¹³ s⁻¹, where this theory fails and no spread is given. A reaction's rate is how fast an unreacted site is converted for good, if that were its only reaction. A product can fall back until its by-product leaves, or until a further step uses it up, which is assumed to take a second. Only the time that a site spends unreacted is counted, so a rate can exceed that step's. The rate includes the wait for a molecule, so it can't exceed the collisions, and methods that all reach that limit may still differ on the barrier. Tunnelling, other conformers and a weakly bound molecule's free gliding are left out, so the spread isn't the whole error. These are single steps on an ideal face, and not rates of growth.", "celsius": [400, 500, 600], "pressures_Pa": {"precursor": 10}}, "surfaces": {"bare Ge": {"is": "bare Ge(100), with buckled dimers (p(2×2))", "note": "The p(2×2) buckling stands in for the real face's closely related c(4×2).", "slab's_band_edges_from_the_vacuum_eV": {"r²SCAN+rVV10": {"highest_filled": -5.0, "lowest_empty": -4.58}, "HSE06-D3(BJ)": {"highest_filled": -5.1, "lowest_empty": -4.34}}}, "Al₂O₃": {"is": "amorphous Al₂O₃ with 7.2 OH per nm²", "note": "This is one patch of 1.1 nm² of one glass, whose sites differ from each other and from other patches'.", "slab's_band_edges_from_the_vacuum_eV": {"r²SCAN+rVV10": {"highest_filled": -6.72, "lowest_empty": -2.14}, "HSE06-D3(BJ)": {"highest_filled": -7.6, "lowest_empty": -1.92}}}}, "precursor_on_the_clean_surfaces": {"bare Ge": {"cell": "1.28 nm², 72 atoms before the gas, 2×2 k-points and 510 eV", "doubts": ["Scissions were searched for within a row of dimers. One across the trough between two rows is given only if a pose fell that way, and its top might be lower, as one molecule's was by 0.25 eV."], "whole_molecule": {"held_by": "1 bond between its Cl and the face's Ge", "shortest_distances_Å": {"its Cl to the face's Ge": 2.67}, "its_most_stretched_bond": "Si–Cl, by 4%", "binding_energy_eV": {"r²SCAN+rVV10": -0.51, "rev-vdW-DF2": -0.41, "optB88-vdW": -0.49, "HSE06-D3(BJ)": -0.67, "spread": "0.26 eV (51%)"}, "vibrations": "calculated", "desorption": {"log10_rate_constant_per_second": {"r²SCAN+rVV10": [12.9, "at once", "at once"], "rev-vdW-DF2": ["at once", "at once", "at once"], "optB88-vdW": [13.0, "at once", "at once"], "HSE06-D3(BJ)": [11.7, 12.2, 12.6]}}}, "fastest_reaction_by_r²SCAN+rVV10_at_500_C": {"equation": "SiH₂Cl₂ → SiH₂Cl* + Cl* (one of its paths)", "doubts": ["Some of these results are doubtful; see the notes after them."], "sort": "a reaction in which its Si–Cl bond parts", "lengths_at_its_top_Å": {"Si–Cl, parting": 2.19, "Si–Ge, forming": 2.81, "Cl–Ge, forming": 2.55}, "barrier_eV": {"r²SCAN+rVV10": 0.44, "rev-vdW-DF2": 0.44, "optB88-vdW": 0.48, "HSE06-D3(BJ)": 0.5, "spread": "0.06 eV (14%)"}, "top_eV": {"r²SCAN+rVV10": -0.07, "rev-vdW-DF2": 0.03, "optB88-vdW": -0.01, "HSE06-D3(BJ)": -0.16, "spread": "0.19 eV"}, "reaction_energy_eV": {"r²SCAN+rVV10": -1.55, "rev-vdW-DF2": -1.27, "optB88-vdW": -1.36, "HSE06-D3(BJ)": -1.72, "spread": "0.45 eV (29%)"}, "vibrations": "calculated", "log10_prefactor_per_second_at_500_C": 12.0, "notes_on_the_results": {"doubts": ["By r²SCAN+rVV10 at 500 °C its product mostly falls back, so its rate rests on the assumed further step, and would be higher if that is quicker."]}}, "other_reactions": [{"equation": "SiH₂Cl₂ → SiH₂Cl* + Cl* (one of its paths)", "r²SCAN+rVV10": {"top_eV": -0.21}, "notes_on_the_results": {"doubts": ["At 500 °C its product mostly falls back."]}}]}, "Al₂O₃": {"cell": "1.11 nm², 111 atoms before the gas, 1×1 k-points and 540 eV", "doubts": ["Some of these results are doubtful; see the notes after them."], "whole_molecule": {"held_by": "1 bond between its Si and the face's O and 1 hydrogen bond between its Cl and the face's H", "shortest_distances_Å": {"its Si to the face's O": 1.87, "its Cl to the face's H": 2.15}, "its_most_stretched_bond": "Si–Cl, by 13%", "bader_charge_of_the_bound_molecule_e": 0.02, "binding_energy_eV": {"r²SCAN+rVV10": -1.11, "rev-vdW-DF2": -0.94, "optB88-vdW": -1.08, "HSE06-D3(BJ)": -1.24, "ωB97M-V": -1.15, "spread": "0.30 eV (27%)"}, "vibrations": "calculated", "desorption": {"log10_prefactor_per_second_at_500_C": 17.1, "log10_rate_constant_per_second": {"r²SCAN+rVV10": [10.2, 11.1, 11.8], "rev-vdW-DF2": [11.5, 12.2, 12.8], "optB88-vdW": [10.5, 11.4, 12.0], "HSE06-D3(BJ)": [9.3, 10.3, 11.1], "ωB97M-V": [10.0, 10.9, 11.6], "spread": [2.2, 1.9, 1.7]}}}, "fastest_reaction_by_r²SCAN+rVV10_at_500_C": {"equation": "O–H* + SiH₂Cl₂ → O–SiH₂Cl* + HCl", "doubts": ["Some of these results are doubtful; see the notes after them."], "sort": "exchange of its Cl with the face's O–H", "lengths_at_its_top_Å": {"O–H, parting": 0.98, "Si–Cl, parting": 2.28, "H–Cl, forming": 2.23, "Si–O, forming": 1.77}, "barrier_eV": {"r²SCAN+rVV10": 0.46, "rev-vdW-DF2": 0.47, "optB88-vdW": 0.47, "HSE06-D3(BJ)": 0.46, "ωB97M-V": 0.47, "spread": "0.01 eV (2%)"}, "top_eV": {"r²SCAN+rVV10": -0.65, "rev-vdW-DF2": -0.47, "optB88-vdW": -0.61, "HSE06-D3(BJ)": -0.78, "ωB97M-V": -0.68, "spread": "0.31 eV (48%)"}, "reaction_energy_with_the_by_product_in_the_gas_eV": {"r²SCAN+rVV10": -0.76, "rev-vdW-DF2": -0.67, "optB88-vdW": -0.77, "HSE06-D3(BJ)": -0.82, "ωB97M-V": -0.79, "spread": "0.15 eV (20%)"}, "desorption_barrier_of_the_by_product_eV": {"r²SCAN+rVV10": 0.47, "rev-vdW-DF2": 0.43, "optB88-vdW": 0.5, "HSE06-D3(BJ)": 0.48, "ωB97M-V": 0.45, "spread": "0.07 eV (15%)"}, "vibrations": "calculated", "log10_prefactor_per_second_at_500_C": 12.4, "notes_on_the_results": {"doubts": ["An approximate top stands in for its transition state, so its rate is rough.", "Its saddle is DFT's version of a proposed path's top, and wasn't joined to the reactants and the product, so a higher one may lie on the way."]}}, "other_reactions": [{"equation": "SiH₂Cl₂ → SiH₂Cl* + Cl*, with one of the face's OH pulled off it and onto the Si, so that the unit has no bond to the face", "doubts": ["Some of these results are doubtful; see the notes after them."], "r²SCAN+rVV10": {"top_eV": -0.6, "reaction_energy_eV": -0.98}, "notes_on_the_results": {"doubts": ["At 500 °C its product mostly falls back.", "Its product is a neutral SiH₃OCl with no bond to the face, which could desorb. That wasn't calculated, so its rate isn't that of anything's staying, and leaves out any escape before that product falls back."]}}], "notes_on_the_results": {"doubts": ["One of the face's protons moved to, or well towards, another atom under the bound molecule. The binding includes that, and no barrier to it was searched for."]}}}, "comparison": {"about": "These are calculated steps on ideal slabs, and no forecast of whether or where a film grows, even where the methods agree. A rule that we built on such steps called 22 of 50 published cases of selective deposition rightly (44%), where always saying “no selectivity” gets 25. What follows comes from the same states as the rates above. The precursor's uptake is how often an empty site gains it for at least a second. Where the bound molecule stays that long, every collision is assumed to count, less any that a calculated saddle before that state turns back. Otherwise it's the collisions times the chance of its likeliest reaction that leaves its central atom there. It has a range where a product can fall back or carry that atom off, or where the whole molecule, if it ignored its neighbours, would fill most sites but leaves within a second, as the further step that uses that state up takes a second or no time. Where r²SCAN+rVV10 has a by-product leave within that second, its calculated exit is the further step, and gives no range.", "log10_of_the_precursor's_uptake_on_bare Ge_over_that_on_Al₂O₃": {"r²SCAN+rVV10": ["-3.5 to -1.9", "-4.4 to -1.5", "-5.1 to -1.2"], "rev-vdW-DF2": ["-4.3 to -1.4", "-5.1 to -1.0", "-5.7 to -0.8"], "optB88-vdW": ["-4.6 to -2.1", "-5.4 to -1.7", "-6.0 to -1.3"], "HSE06-D3(BJ)": ["-3.3 to -1.6", "-4.1 to -1.4", "-4.9 to -1.1"], "spread": [1.3, 1.3, 1.1]}, "at_500_C": "By r²SCAN+rVV10, on bare Ge the precursor is taken up by reacting (SiH₂Cl₂ → SiH₂Cl* + Cl* (one of its paths)), at about 10^-2 s⁻¹, or at about 10^1 s⁻¹ if the product of another path (SiH₂Cl₂ → SiH₂Cl* + Cl* (one of its paths)), which can fall back, is used up at once. On Al₂O₃ the precursor is taken up by reacting (O–H* + SiH₂Cl₂ → O–SiH₂Cl* + HCl), at very roughly 10^2 s⁻¹. On Al₂O₃ the top is approximate, so the rate is rough. On Al₂O₃ part of that reaction's way has no calculated top, so the rate may be too high. Its calculated uptake is at least tenfold faster on Al₂O₃ by all 4 methods."}, "run_times": {"about": "Measured hours of all the calculations that this pair draws on, most of which other records share. A card is a GPU.", "programs": ["dft", "dft", "PET-MAD-S 1.6.0", "simple-dftd3 1.7"], "r²SCAN+rVV10": {"core_hours": 169.6}, "rev-vdW-DF2": {"core_hours": 10.3}, "optB88-vdW": {"core_hours": 9.71}, "HSE06-D3(BJ)": {"core_hours": 48.42}, "ωB97M-V": {"core_hours": 38.88, "card_hours": 0.01}, "searches, and other runs": {"core_hours": 117.09, "card_hours": 0.14}}}